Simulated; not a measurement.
{"material": "amorphous Sn₄₇Zn₃₉In₈Ge₆ oxide", "nominal_atomic_percent": {"Ge": 2.33, "In": 3.11, "O": 61.09, "Sn": 18.29, "Zn": 15.18}, "how_its_cells_were_made": "The learned potential PET-MAD-S 1.6 cooled 6 melts of about 99 atoms (starting temperature 3100 to 3600 K) at 69 to 80 K/ps, with its pressure corrected to DFT's, to 45% of their starting temperature, and then to 300 K in a few ps. VASP, in r²SCAN+rVV10 without spin, then relaxed each glass's atoms and volume at 0 K. Springs kept the hot anions from pairing. So fast a quench leaves more disorder than a real glass has, and the composition may really crystallise or unmix.", "cells": 6, "density": {"method": "The volume that VASP's r²SCAN+rVV10 gave after the learned potential's quench.", "known_error": "It was 4% from the measured density (root mean square) in 45 oxide glasses and dense films.", "g_per_cm3": 6.19}, "thermal_conductivity": {"method": "Calculated by the harmonic theory of Allen and Feldman, in r²SCAN+rVV10 without spin, by our plane-wave PAW DFT code. That relaxed each cell's atoms again at its volume, to 0.003 eV/Å, and found its force constants by perturbation theory, at 500 eV and Γ. They were interpolated to 4×4×4 wavevectors, with the long-ranged forces of the Born charges. A mode's diffusivity sums its couplings to the others by the heat flux, and we gave that sum's delta function a Gaussian's standard deviation of 0.99 to 1.1 meV, which is four spacings of the lower half of the modes. The modes have Bose–Einstein statistics, and the structure is frozen at every temperature. Anharmonicity, the long free paths of sound waves, any electrons' heat and a film's interfaces are left out.", "known_error": "It usually reads low, and it failed its check on films. For about 55 bulk oxide glasses at room temperature, it gave a median 0.8 of the measured value, and 0.65 to 1.1 for eight in ten. About a quarter of those were measured as diffusivities, which we multiplied by our own heat capacities. For 19 oxide and nitride films the median was 0.8 too, but that range was 0.5 to 1.6, and it predicted the changes between one laboratory's films no better than assuming none. In–Zn and In–Ga–Zn oxides read 0.45 to 0.75, and no oxide of Hf or Zr could be checked. Other temperatures are nearly unchecked, and the cold values can be much lower still, as Si₃N₄'s was at 100 K.", "numerical_tests": "In tests on three to fourteen oxide cells each, other k-points, a higher cutoff or HSE06 moved the value at 300 K by under 2%. Twice the atoms moved Al₂O₃'s by 2%, and SiO₂'s by −1 ± 8%. VASP's force constants, with our own sum, agreed within 3% in two cells.", "cautions": ["Some of these results are doubtful; see the notes after them."], "at_300_k_w_per_m_k": 0.804, "its_standard_error_over_the_cells": 0.03, "by_cell_at_300_k_w_per_m_k": {"1": 0.733, "2": 0.782, "3": 0.743, "4": 0.832, "5": 0.835, "6": 0.9}, "thermal_diffusivity_at_300_k_mm2_per_s": 0.315, "by_temperature_w_per_m_k": {"100 K": 0.454, "150 K": 0.596, "200 K": 0.692, "250 K": 0.758, "300 K": 0.804, "400 K": 0.861, "500 K": 0.892, "600 K": 0.91}, "notes_on_the_results": {"cautions": ["In cell 2, the Bragg reflections are near or over our limit for a glass, so there may be some crystalline order."]}}, "minimum_thermal_conductivity": {"method": "Cahill and Pohl's formula, for comparison, with the speeds of sound from Voigt's averages of VASP's r²SCAN+rVV10 elastic constants. For those a learned potential proposed how the ions follow a strain.", "known_error": "For about 75 oxides and nitrides, the value at 300 K was a median 1.0 times the measured one, and 0.7 to 1.6 for eight in ten. Such cells' Young's moduli average about a fifth under the measured ones, so the speeds are probably a tenth low.", "longitudinal_and_transverse_speeds_km_per_s": [5.03, 2.56], "at_300_k_w_per_m_k": 0.94, "at_high_temperature_w_per_m_k": 1.0}, "thermodynamics": {"method": "Our harmonic sums over the same r²SCAN+rVV10 modes of our DFT code, at constant volume.", "known_error": "They weren't checked against measurements. They leave out anharmonicity, expansion, the glass transition and the configurational entropy.", "heat_capacity_j_per_g_k": {"100 K": 0.182, "150 K": 0.265, "200 K": 0.329, "250 K": 0.377, "300 K": 0.411, "400 K": 0.456, "500 K": 0.481, "600 K": 0.496}, "vibrational_entropy_at_300_k_j_per_k_and_mole_of_atoms": 21.1, "zero_point_energy_mev_per_atom": 65.2}, "vibrations": {"method": "Our sums over the same harmonic r²SCAN+rVV10 modes and Allen–Feldman diffusivities of our DFT code, with the cells pooled. A participation ratio is 1 where all atoms share a mode's energy equally.", "known_error": "They weren't checked against measurements. In four cells of various glasses, VASP's wavenumbers agreed within about 5 cm⁻¹ (root mean square). So small a cell describes the lowest band poorly, and overstates a localised mode's participation ratio.", "columns": ["per cent of the modes", "their mean diffusivity in mm²/s", "per cent of the conductivity at 300 K", "their mean participation ratio at Γ", "per cent of the infrared intensity at Γ, by the Born charges of every cell"], "by_wavenumber_per_cm": {"0 to 50": [1.6, 0.961, 6.1, 0.18, 0.1], "50 to 100": [8.7, 0.472, 16.6, 0.28, 1.2], "100 to 150": [11.6, 0.405, 18.8, 0.32, 2.4], "150 to 200": [10.0, 0.39, 15.1, 0.38, 4.2], "200 to 250": [9.2, 0.316, 11.0, 0.4, 6.0], "250 to 300": [7.8, 0.234, 6.5, 0.38, 7.0], "300 to 350": [6.3, 0.2, 4.3, 0.33, 8.2], "350 to 400": [5.5, 0.192, 3.3, 0.26, 11.7], "400 to 450": [5.5, 0.212, 3.5, 0.24, 11.0], "450 to 500": [5.8, 0.243, 3.9, 0.25, 12.4], "500 to 550": [6.2, 0.245, 3.8, 0.25, 10.2], "550 to 600": [5.5, 0.228, 2.9, 0.22, 8.3], "600 to 650": [5.0, 0.2, 2.1, 0.2, 6.1], "650 to 700": [4.6, 0.154, 1.3, 0.15, 4.2], "700 to 750": [3.3, 0.111, 0.6, 0.09, 3.6], "750 to 800": [2.4, 0.053, 0.2, 0.05, 2.2], "800 to 850": [0.8, 0.022, 0.0, 0.03, 1.0], "850 to 900": [0.2, 0.006, 0.0, 0.02, 0.2]}}, "dielectric_response": {"method": "Perturbation theory in r²SCAN+rVV10 by our DFT code, on a shifted 2×2×2 mesh, with the ions' part from the harmonic modes at Γ. One soft mode can dominate that part in a cell, so these are medians over every cell.", "known_error": "These weren't themselves checked against measurements. In 356 oxide cells both constants were a median 2% above those of a method in VASP, whose static constant erred by about 25% against measured oxides. That one was 1.6 to 1.8 times too high for five of nine films with much La or Zr, and only 0.4 to 0.6 of the four highest measured constants, those of Nb₂O₅, SrTa₂O₆, LaLuO₃ and a bismuth borate.", "electronic_dielectric_constant": 4.2, "static_dielectric_constant": 14.4, "mean_born_charges_e": {"Ge": 3.6, "In": 3.35, "O": -2.05, "Sn": 3.99, "Zn": 2.19}}, "run_times": ["r²SCAN+rVV10 relaxation, perturbation theory with a field and Allen–Feldman sums in our DFT code, 6 runs (98 to 100 atoms): 563 to 726 s each on 16 vCPUs (AMD EPYC, Intel Xeon)."]}